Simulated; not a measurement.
{"formula": "EuGe2", "space_group": "Cmmm", "property": "magnetic moments under pressure", "method": {"name": "r²SCAN, from cells of slightly less and more volume with the shape and atoms relaxed, at 0 K", "program": "dft", "known_error": "In our tests of r²SCAN on three strongly magnetic metals, the net moment's fall with pressure was within 12% of the measured one in two of them, but three times too small in YFe₂, and in 29 crystals whose d ln m/d ln V was 1 or more, another meta-GGA found no magnetic order in half, and typically differed by a factor of two in the rest."}, "notes": ["The remaining notes are on the crystal's structure and ground state.", "r²SCAN puts Eu's filled 4f levels too high, which narrows the gap of a compound of divalent Eu or closes it, and its volume can be 5% too small.", "r²SCAN can choose the wrong magnetic order in a metal."], "caution": "Some of these results are doubtful; see the notes after them.", "values": {"log_moment_slope_with_log_volume": 0.05, "hydrostatic_bulk_modulus_GPa": 47.6}, "structure": {"cell": {"a": 4.565, "b": 7.216, "c": 4.297}, "sites": [["Eu", "2a", 0, 0, 0], ["Ge", "4j", 0, 0.3275, 0.5]], "relaxed_in": "r²SCAN", "starting_structure": "a calculated one from the Materials Project"}, "ground_state": {"method": "r²SCAN", "program": "dft", "energy_above_hull_meV_per_atom": 54, "magnetic_order": "antiferromagnetic"}, "notes_on_the_results": {"notes": ["With 2% less and more volume (steps of 0.02 in ln V), and the shape and atoms relaxed, in the same magnetic order, the pressure changes by +0.97 and −0.93 GPa, which is a bulk modulus of 47.6 GPa. Each 1% of volume changes a by 0.48%, b by 0.00% and c by 0.52%.", "The integral of the spin density's size, which is 2.36 μB per atom, changes by −0.10% when squeezed and by +0.11% when stretched, so d ln m/d ln V is 0.05.", "Its elastic constants didn't settle whether the structure is mechanically stable, and these results are for it with its symmetry kept.", "The remaining notes are on the crystal's structure and ground state.", "The crystal's relaxation began in space group P-3m1 with 3 atoms in the primitive cell, and didn't keep that symmetry.", "The crystal lies 54 meV per atom above another structure of this formula, one from the Materials Project in space group P-3m1."]}, "run_times": {"this_property": ["r²SCAN relaxation in a fixed cell, 8 runs (6 atoms, 630 k-points, spin-polarised): from 13 s (1 step) to 26 s (3 steps) on 16 vCPUs (AMD EPYC), summing to 2.3 min."]}}